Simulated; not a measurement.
{"formula": "BeAl6O10", "space_group": "P2_1/c", "property": "relaxed structure and ground state", "method": {"name": "AM05", "program": "VASP 6.6.1", "in_general": "The crystal is relaxed with density functional theory in VASP, a plane-wave PAW code, using AM05, a GGA functional, with spin. DFT starts from a learned potential's guess (PET-MAD or PET-OMat) where that lies near the starting structure, and from the starting structure too where the guess goes far. A few collinear magnetic orders are tried wherever a moment survives, and the relaxation keeps the starting symmetry unless such an order lowers it. All this is at 0 K, for perfectly ordered crystals, without zero-point energy, spin–orbit coupling, a Hubbard U or long-range dispersion forces. VASP gives the energies, forces and stresses, and our own optimiser moves the atoms and the cell, with the stress corrected for the finite cutoff."}, "values": {"volume_Å3_per_atom": 8.75, "density_g_per_cm3": 3.69, "band_gap_eV": 5.42, "least_direct_gap_eV": 5.42, "magnetic_order": "none"}, "structure": {"cell": {"a": 8.953, "b": 13.866, "c": 9.585, "beta": 90.03}, "sites": [["Be", "4e", 0.1561, 0.1445, 0.1257], ["Be", "4e", 0.3439, 0.6454, 0.3726], ["Al", "4e", 0.0585, 0.1494, 0.4589], ["Al", "4e", 0.1229, 0.6407, 0.545], ["Al", "4e", 0.1293, 0.5413, 0.2799], ["Al", "4e", 0.1301, 0.7482, 0.2943], ["Al", "4e", 0.1401, 0.5422, 0.8068], ["Al", "4e", 0.1449, 0.1556, 0.7901], ["Al", "4e", 0.3542, 0.6552, 0.0387], ["Al", "4e", 0.3654, 0.0399, 0.0302], ["Al", "4e", 0.3658, 0.0426, 0.5579], ["Al", "4e", 0.37, 0.2482, 0.0455], ["Al", "4e", 0.3766, 0.1405, 0.2948], ["Al", "4e", 0.4434, 0.649, 0.7055], ["O", "4e", 0.0004, 0.0591, 0.8517], ["O", "4e", 0.0048, 0.7432, 0.6311], ["O", "4e", 0.0076, 0.0497, 0.3624], ["O", "4e", 0.0088, 0.6556, 0.8687], ["O", "4e", 0.0195, 0.6464, 0.3764], ["O", "4e", 0.2416, 0.6489, 0.7109], ["O", "4e", 0.2452, 0.0559, 0.7095], ["O", "4e", 0.2448, 0.15, 0.9707], ["O", "4e", 0.2442, 0.2377, 0.2059], ["O", "4e", 0.2485, 0.5557, 0.4471], ["O", "4e", 0.2487, 0.0536, 0.1995], ["O", "4e", 0.2537, 0.651, 0.2184], ["O", "4e", 0.2553, 0.7383, 0.4546], ["O", "4e", 0.2588, 0.5521, 0.9606], ["O", "4e", 0.2602, 0.1498, 0.461], ["O", "4e", 0.4803, 0.1484, 0.1281], ["O", "4e", 0.4921, 0.1535, 0.62], ["O", "4e", 0.4935, 0.5496, 0.6082], ["O", "4e", 0.4953, 0.2431, 0.383], ["O", "4e", 0.4976, 0.5592, 0.1047]], "relaxed_in": "AM05", "starting_structure": "a measured one from the Crystallography Open Database", "before_relaxation": {"space_group": "P2_1/c", "cell": {"a": 8.924, "b": 13.812, "c": 9.548, "beta": 90.03}, "sites": [["Be", "4e", 0.1557, 0.1441, 0.1254], ["Be", "4e", 0.3444, 0.645, 0.3722], ["Al", "4e", 0.0586, 0.1494, 0.4588], ["Al", "4e", 0.1229, 0.6407, 0.5451], ["Al", "4e", 0.1289, 0.5412, 0.2797], ["Al", "4e", 0.1301, 0.7484, 0.2944], ["Al", "4e", 0.1405, 0.542, 0.8074], ["Al", "4e", 0.1456, 0.1559, 0.7904], ["Al", "4e", 0.3535, 0.6554, 0.0389], ["Al", "4e", 0.3653, 0.0397, 0.0301], ["Al", "4e", 0.3657, 0.0426, 0.5586], ["Al", "4e", 0.3702, 0.2484, 0.0456], ["Al", "4e", 0.3768, 0.1405, 0.2951], ["Al", "4e", 0.4433, 0.6489, 0.7055], ["O", "4e", 0.0005, 0.059, 0.852], ["O", "4e", 0.0046, 0.7432, 0.6312], ["O", "4e", 0.008, 0.0497, 0.3624], ["O", "4e", 0.0087, 0.6556, 0.8692], ["O", "4e", 0.02, 0.6464, 0.3767], ["O", "4e", 0.2416, 0.6487, 0.7108], ["O", "4e", 0.245, 0.0557, 0.7097], ["O", "4e", 0.2454, 0.1501, 0.9704], ["O", "4e", 0.2447, 0.2379, 0.206], ["O", "4e", 0.2482, 0.5555, 0.4472], ["O", "4e", 0.2492, 0.0535, 0.1999], ["O", "4e", 0.2531, 0.651, 0.2179], ["O", "4e", 0.2548, 0.7387, 0.4546], ["O", "4e", 0.259, 0.552, 0.961], ["O", "4e", 0.2604, 0.1498, 0.461], ["O", "4e", 0.4797, 0.1485, 0.1285], ["O", "4e", 0.4919, 0.1533, 0.6204], ["O", "4e", 0.4936, 0.5497, 0.608], ["O", "4e", 0.4957, 0.2431, 0.3832], ["O", "4e", 0.4972, 0.5592, 0.1052]]}}, "measured": ["The calculation began from the structure of COD 1531069 (Alimpiev et al., Journal of Crystal Growth, 2002)."], "notes_on_the_results": {"notes": ["Relaxed BeAl₆O₁₀: space group P2_1/c, 136 atoms in the primitive cell, 8.75 Å³ per atom, 3.69 g/cm³", "Neighbours: Be1 and Be2 have 4 O at 1.57 to 1.70 Å [BeO₄ tetrahedron, angles 97 to 122°]. Al1 and Al12 have 4 O at 1.72 to 1.81 Å [AlO₄ tetrahedron, angles 106 to 117°]. Al2, Al3, Al4, Al8, Al10 and Al11 have 6 O at 1.83 to 2.05 Å [AlO₆ octahedron, uneven bonds, angles 79 to 104°]. Al5, Al6, Al7 and Al9 have 6 O at 1.82 to 2.05 Å [AlO₆ octahedron, uneven bonds, angles 77 to 105°]. O1, O2, O4, O17, O19 and O20 have 4 Al at 1.76 to 2.05 Å. O3 and O18 have 3 Al at 1.72 to 1.85 Å. O5, O8, O9, O10, O11, O12, O13 and O16 have 1 Be at 1.57 to 1.70 Å and 3 Al at 1.85 to 2.05 Å. O6 and O15 have 4 Al at 1.81 to 1.99 Å. O7 and O14 have 3 Al at 1.82 to 1.87 Å. The shortest Be–Al distance is 2.50 Å and Al–Al 2.71 Å.", "Elemental O couldn't be calculated in AM05, so there is no formation energy.", "Magnetism: no moments survive from a start with parallel spins.", "Band gap (AM05): 5.42 eV, direct, at Γ."]}, "run_times": {"this_calculation": ["The learned potential PET-MAD, first guess at the structure, which DFT may not use (136 atoms): 37 s on 4 vCPUs (AMD EPYC).", "VASP, AM05 single point, 2 runs (136 atoms): 19 min (4 k-points, spin-polarised, light settings) and 32 min (24 k-points) on 32 vCPUs (AMD EPYC).", "The learned potential PET-OMat, finite-difference Hessian to precondition DFT's relaxation (136 atoms): 85 s on 4 vCPUs (AMD EPYC).", "VASP, AM05 relaxation (136 atoms, 4 k-points, 3 steps): 31 min on 32 vCPUs (AMD EPYC).", "VASP, AM05 single point with band energies (136 atoms, 8 k-points, bands at 70 k-points): 5.1 h on 32 vCPUs (AMD EPYC).", "Together these used 207 vCPU-hours."]}}